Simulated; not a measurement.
{"formula": "Y2IrSn", "space_group": "P4/mmm", "property": "Bader charges", "method": {"name": "r²SCAN, with Bader's analysis of the density", "program": "our DFT code", "known_error": "In our tests on over 100 crystals, our DFT code's and VASP's mean charges of an element differed by 0.01 e in the median, and by about 0.3 e at most, in perchlorates, where our DFT code's match a calculation with all the electrons."}, "notes": ["A Bader charge is not an oxidation state: in a salt it's usually smaller, and in an alloy it also counts how the atoms share the space.", "Our own script averages the atoms' charges, and gives any maximum of the density on a bond between two like atoms of a non-metal or metalloid to those atoms.", "Electrons between the atoms, as in an electride, count as an atom's unless the density has a maximum there.", "The values leave out spin–orbit coupling."], "structure": {"cell": {"a": 3.409, "c": 8.046}, "sites": [["Y", "2g", 0, 0, 0.2128], ["Ir", "1c", 0.5, 0.5, 0], ["Sn", "1d", 0.5, 0.5, 0.5]], "relaxed_in": "r²SCAN", "starting_structure": "a calculated one from the Alexandria database"}, "values": {"mean_charges_e": {"Y": 1.6, "Ir": -1.99, "Sn": -1.21}, "mean_basin_volumes_Å3": {"Y": 15.7, "Ir": 28.3, "Sn": 33.9}}, "ground_state": {"method": "r²SCAN", "program": "our DFT code", "energy_above_hull_meV_per_atom": 93, "magnetic_order": "none"}, "notes_on_the_results": {"notes": ["The remaining notes are on the crystal's structure and ground state.", "Another structure of this formula, one from Alexandria in space group P2_1/m, lies 85 meV per atom below the crystal."]}, "run_times": {"this_property": ["Our DFT code, r²SCAN single point with Bader charges (4 atoms, 2,250 k-points): 36 s on 4 vCPUs (Intel Xeon)."]}}